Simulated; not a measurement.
{"formula": "P2TeO6F2", "space_group": "P-3", "property": "phonon spectrum", "method": {"name": "harmonic phonons by finite displacements in r²SCAN+rVV10", "program": "Our DFT code for the forces and phonopy 4.13 for the interpolation, with our own scripts for the force constants and sums", "known_error": "In our tests of r²SCAN, 11 of 136 crystals with a measured structure had an imaginary mode, and in 7 crystals whose lowest mode was at 20i to 73i cm⁻¹, VASP's lay within 9 cm⁻¹ of it."}, "notes": ["The force constants are from frozen waves at 4 distinct wavevectors, on a superlattice that is at least 10 Å across.", "The LO–TO splitting is from Born charges and ε∞ found by perturbation theory in our DFT code with r²SCAN.", "The optical frequencies at Γ are without the shift of the longitudinal modes.", "The zone's boundary is listed only where a wave doubles the cell.", "The dispersion's lines are in the reciprocal axes of the conventional cell, and run from Γ up to the wave that doubles the primitive cell. A point with * is interpolated, which is least sure for the lowest branches, and can make a real mode imaginary. At ζ = 0 the longitudinal modes have their shift for that direction.", "A negative frequency is an imaginary one.", "The values leave out spin–orbit coupling.", "The remaining notes are on the crystal's structure and ground state.", "The gap in r²SCAN+rVV10 is typically 20 to 30% too narrow, by our tests.", "With spin–orbit coupling a gap in r²SCAN+rVV10 is usually too narrow, so it needn't be nearer the real one than the gap without."], "caution": "Some of these results are doubtful; see the notes after them.", "structure": {"cell": {"a": 5.115, "c": 6.821}, "sites": [["P", "2d", "1/3", "2/3", 0.2451], ["Te", "1a", 0, 0, 0], ["O", "6g", 0.0611, 0.3679, 0.1848], ["F", "2d", "1/3", "2/3", 0.4712]], "relaxed_in": "r²SCAN+rVV10", "starting_structure": "a calculated one from the Alexandria database"}, "values": {"has_imaginary_modes": true, "most_imaginary_frequency_cm-1": -96, "most_imaginary_at": "M", "highest_frequency_cm-1": 1200, "optical_frequencies_at_gamma_cm-1": [-28, -28, 107, 107, 110, 154, 167, 167, 183, 183, 297, 328, 350, 350, 380, 380, 475, 494, 521, 521, 552, 552, 893, 906, 981, 997, 997, 1066, 1066, 1066], "highest_longitudinal_frequency_at_gamma_cm-1": 1182, "frequencies_at_zone_boundary_cm-1": {"M": [-96, -56, 51, 61, 100, 101, 109, 130, 131, 161, 168, 170, 203, 271, 292, 350, 366, 368, 387, 477, 480, 547, 552, 556, 567, 894, 898, 1000, 1007, 1019, 1023, 1069, 1200], "L": [-85, -81, 46, 58, 98, 105, 109, 131, 131, 159, 168, 177, 199, 276, 278, 347, 369, 370, 387, 475, 480, 544, 555, 557, 566, 898, 899, 991, 1005, 1016, 1028, 1071, 1192], "A": [-29, -29, 48, 55, 55, 105, 105, 110, 151, 169, 169, 170, 170, 323, 332, 351, 351, 380, 380, 497, 507, 523, 523, 551, 551, 895, 918, 997, 997, 1056, 1066, 1066, 1079]}, "dispersion_cm-1": {"(ζ, 0, 0)": {"ζ = 0": [-28, 0, 0, 0, 61, 107, 107, 110, 154, 167, 183, 183, 259, 297, 328, 350, 380, 380, 387, 475, 494, 521, 542, 552, 552, 893, 906, 981, 997, 1066, 1066, 1066, 1182], "ζ = 1/4*": [-36, 17, 41, 55, 81, 105, 114, 122, 142, 158, 173, 179, 228, 275, 309, 361, 367, 373, 386, 474, 485, 530, 548, 551, 568, 890, 903, 980, 1000, 1037, 1060, 1069, 1195], "ζ = 1/2": [-96, -56, 51, 61, 100, 101, 109, 130, 131, 161, 168, 170, 203, 271, 292, 350, 366, 368, 387, 477, 480, 547, 552, 556, 567, 894, 898, 1000, 1007, 1019, 1023, 1069, 1200]}, "(ζ, ζ, 0)": {"ζ = 0": [-28, 0, 0, 0, 61, 107, 107, 110, 154, 167, 183, 183, 259, 297, 328, 350, 380, 380, 387, 475, 494, 521, 542, 552, 552, 893, 906, 981, 997, 1066, 1066, 1066, 1182], "ζ = 1/3*": [-56, -56, 52, 62, 101, 101, 122, 122, 128, 158, 167, 167, 210, 273, 273, 359, 362, 362, 380, 479, 479, 540, 555, 555, 572, 894, 894, 998, 998, 1003, 1067, 1067, 1184], "ζ = 1/2": [-96, -56, 51, 61, 100, 101, 109, 130, 131, 161, 168, 170, 203, 271, 292, 350, 366, 368, 387, 477, 480, 547, 552, 556, 567, 894, 898, 1000, 1007, 1019, 1023, 1069, 1200]}, "(0, 0, ζ)": {"ζ = 0": [-28, -28, 0, 0, 0, 107, 107, 110, 154, 167, 167, 183, 183, 328, 329, 350, 350, 380, 380, 494, 510, 521, 521, 552, 552, 904, 906, 997, 997, 1066, 1066, 1066, 1072], "ζ = 1/4*": [-26, -26, 33, 34, 34, 106, 106, 110, 153, 167, 167, 178, 178, 324, 331, 351, 351, 380, 380, 495, 508, 522, 522, 551, 551, 898, 914, 997, 997, 1060, 1066, 1066, 1077], "ζ = 1/2": [-29, -29, 48, 55, 55, 105, 105, 110, 151, 169, 169, 170, 170, 323, 332, 351, 351, 380, 380, 497, 507, 523, 523, 551, 551, 895, 918, 997, 997, 1056, 1066, 1066, 1079]}}, "density_of_states": {"bin_width_cm-1": 100, "percent_of_modes": [11, 21, 8, 13, 6, 12, 0, 0, 4, 6, 11, 3], "percent_imaginary": 4.9}, "mean_frequency_cm-1": null, "zero_point_energy_meV_per_atom": null, "vibrational_entropy_J_per_K_mol_atoms": null, "isochoric_heat_capacity_J_per_K_mol_atoms": null}, "ground_state": {"method": "r²SCAN+rVV10", "program": "our DFT code", "energy_above_hull_meV_per_atom": 24, "magnetic_order": "none"}, "notes_on_the_results": {"notes": ["There are imaginary modes at 4 of the 4 wavevectors that were calculated. The lowest calculated mode is 96i cm⁻¹ at M. It has 60% of its kinetic energy on O, 20% on P and 16% on F. O moves furthest. So the crystal would distort at 0 K, unless zero-point motion prevents it. Heat can make such a structure stable, which harmonic phonons can't show.", "The sums over the modes don't count as values, since they need every mode to be real. With every imaginary mode, which is 4.9% of all, taken as a real one of the same size, the sums over the zone give a mean frequency of 448 cm⁻¹, a zero-point energy of 83.4 meV per atom, and at 298 K an entropy of 21.8 and a heat capacity of 17.0 J/(K·mol of atoms). The lowest gap in the spectrum runs from 332 to 347 cm⁻¹."]}, "run_times": {"this_property": ["Our DFT code, r²SCAN+rVV10 single point, 13 runs (11 atoms, 72 k-points): 8 to 17 s each on 4 vCPUs (AMD EPYC), summing to 3.2 min.", "Our DFT code, r²SCAN+rVV10 single point, 42 runs (22 atoms, 36 k-points): 8 to 14 s each on 16 vCPUs (AMD EPYC), summing to 6.9 min.", "Our DFT code, r²SCAN DFPT permittivity and Born charges with their ground state (11 atoms, 72 k-points, further k-points of its own for the field's response): 8 s on 16 vCPUs (AMD EPYC).", "phonopy, phonon spectrum and thermal properties from given force constants (11 atoms): 5 s on 4 vCPUs (AMD EPYC).", "phonopy, phonon density of states from given force constants (11 atoms): 3 s on 4 vCPUs (AMD EPYC).", "phonopy, phonon dispersion from given force constants (11 atoms): 2 s on 4 vCPUs (AMD EPYC).", "Together these used 2.1 vCPU-hours."]}}